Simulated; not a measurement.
{"formula": "MoPdPt4", "space_group": "C2/m", "property": "orbital make-up of the electronic states", "method": {"name": "r²SCAN, with Löwdin's projections of the states", "program": "our DFT code", "known_error": "In our tests on 61 crystals, our DFT code and VASP agreed within 0.05 eV on a centre and 1 point on a share nine times in ten, but another choice of orbitals often changes a share by 10 to 60% of itself, and typically moves a centre by 0.1 eV, or by 0.3 for an early metal's d and 0.7 for a metal's p."}, "notes": ["Our DFT code projects the states on free atoms' orbitals, made orthogonal by Löwdin's method, and our own script averages over energy, so counts and shares are approximate.", "A shell's centre is the mean energy of the middle 80% of its filled states, over all its element's atoms, and its marks are the means around their 10% and 90% points. Its count includes its share of the bonds, so a formally empty shell has one too.", "Energies are from the Fermi level, and states are counted down to −12 eV, or −17 for Mo 4d. A shell may have gaps between its marks, so its centre is a mean and needn't be a level. Weight in a distant band can pull a mark far out, and the centre too.", "Densities of states are of both spins, and are converged to about 5%, except beside narrow peaks and in dips. Those at the Fermi level are averaged over about 0.1 eV, so beside a steep edge they take in its tail.", "The rest of the states lies in shells that aren't named, such as most elements' outer s, or in no orbital, as between the atoms. Most metals' empty p shells aren't projected on, so their neighbours' counts and shares take in part of that weight.", "These states are calculated without spin–orbit coupling, which would split Pt 5d."], "values": {"filled_shells": {"Mo 4d": {"electrons_per_atom": 5.1, "centre_eV": -3.15, "lower_mark_eV": -6.3, "upper_mark_eV": -0.4}, "Pd 4d": {"electrons_per_atom": 9.2, "centre_eV": -3.29, "lower_mark_eV": -5.9, "upper_mark_eV": -0.9}, "Pt 5d": {"electrons_per_atom": 8.9, "centre_eV": -3.64, "lower_mark_eV": -6.1, "upper_mark_eV": -1.0}}, "states_at_the_fermi_level_per_eV_per_atom": 1.04, "mean_states_per_eV_per_atom_in_ranges_from_the_fermi_level": {"−1.5 to 0 eV": 1.05, "−0.3 to 0 eV": 1.1, "0 to 0.3 eV": 0.89, "0 to 1.5 eV": 0.8}, "shares_at_the_fermi_level_percent": {"Pt 5d": 48, "Mo 4d": 26, "Pd 4d": 15, "the rest": 10}, "states_at_the_fermi_level_per_eV_per_atom_of_its_element": {"Mo 4d": 1.64, "Pd 4d": 0.93, "Pt 5d": 0.75}}, "structure": {"cell": {"a": 4.804, "b": 8.355, "c": 4.804, "beta": 109.77}, "sites": [["Mo", "2a", 0, 0, 0], ["Pd", "2d", 0, 0.5, 0.5], ["Pt", "4g", 0, 0.334, 0], ["Pt", "4h", 0, 0.162, 0.5]], "relaxed_in": "r²SCAN", "starting_structure": "a calculated one from the Alexandria database"}, "ground_state": {"method": "r²SCAN", "program": "our DFT code", "energy_above_hull_meV_per_atom": 40, "magnetic_order": "none"}, "notes_on_the_results": {"notes": ["Within 1.5 eV of the Fermi level the density of states, per eV and atom and averaged over about 0.1 eV, is highest (1.22) at −1.15 eV. Within 1.5 eV of the Fermi level it is lowest (0.51) at +0.65 eV."]}, "run_times": {"this_property": ["Our DFT code, r²SCAN single point with density of states (6 atoms, 648 k-points, 4,335-point k-mesh for the density of states): 29 s on 16 vCPUs (AMD EPYC)."]}}